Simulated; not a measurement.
{"series": "the step X–Y + H₂ → X–H + H–Y (X and Y are the bond's own atoms), at the bonds of one interface in a stack of orthorhombic HfO₂(100) on amorphous SiO₂, at interface 1, orthorhombic HfO₂(100) under amorphous SiO₂", "what_changes": "the bond", "about": "These values are gathered from the members' own records, and the series may have further members that aren't given here. A pair of members is compared in the methods that have both. The methods disagree on it if two put it in opposite orders, each by more than any stated margin, and it's otherwise too close to tell if one is within that margin. Signs are counted likewise. A percentage is null where the mean size is within the margin. Agreement between methods doesn't show that they're right.", "quantities": [{"quantity": "the barrier from the start, in eV", "methods_and_checks": ["Plane-wave PAW DFT, with waves that fade out about a cutoff of 510 eV and end at 561, the one k-point (¼, ¼, ¼) and 0.01 eV of Gaussian smearing. A learned potential proposed each route, and r²SCAN and HSE06 each relaxed its ends and its elastic band, unless a member's note says otherwise. The other hybrids are single points on HSE06's path, and the other functionals on r²SCAN's. Each member has its own lowest route, so the partner atoms can differ, as well as what the series changes. A route has a start and an end. Each is this route's own local minimum, with the reactants or the products side by side, and their lowest form can lie well under it. Against 10 measured activation energies of H₂'s reaction with dangling bonds and of the H's loss, with zero-point terms, HSE06 was 0.35 eV off on average (16% of their size). That missed our marks, but beat predicting no change between like cases. The others' mean misses were: HISS 0.36 eV (17%), r²SCAN 0.39 eV (18%). At the Si and Ge of a channel, its barriers counted from H₂ in the gas were on average 0.33 eV too low (21%), and its energies to free an H atom 0.48 eV too high (18%). Some of the measured barriers count from H₂ dissolved in the oxide, which could move that first error by 0.1 eV (6%) either way. Those are all in Si, SiGe, SiC or SiO₂, and no other material's, passivant's or step's energy was checked."], "members": [{"member": "one of the stack's own Hf–O bonds, at Hf41–O241, 0.6 Å into the orthorhombic HfO₂ from interface 1, orthorhombic HfO₂(100) under amorphous SiO₂", "HSE06": 1.59, "HISS": 1.63, "r²SCAN": 1.68, "r²SCAN+rVV10": 1.7, "RPBE": 1.74}, {"member": "one of the stack's own Si–O bonds, at Si159–O196, 0.6 Å into the amorphous SiO₂ from interface 1, orthorhombic HfO₂(100) under amorphous SiO₂", "note": "In HSE06 and r²SCAN an atom over 5 Å away moves by over 0.4 Å between the ends, so the energies may include a change in the stack itself.", "HSE06": 2.8, "HISS": 2.89, "r²SCAN": 2.83, "r²SCAN+rVV10": 2.85, "RPBE": 2.8}], "agreement": {"margin": 0.05, "all methods": {"on_each_member's_sign": {"agree": 2, "disagree": 0}, "on_each_pair's_order": {"agree": 1, "disagree": 0}}, "HISS against HSE06": {"on_each_member's_sign": {"agree": 2, "disagree": 0}, "on_each_pair's_order": {"agree": 1, "disagree": 0}, "mean_difference": 0.065, "mean_absolute_difference_as_percent_of_the_mean_size": 3.0, "mean_absolute_difference_in_changes_between_members_as_percent_of_their_mean_size": 4.1}, "r²SCAN against HSE06": {"on_each_member's_sign": {"agree": 2, "disagree": 0}, "on_each_pair's_order": {"agree": 1, "disagree": 0}, "mean_difference": 0.06, "mean_absolute_difference_as_percent_of_the_mean_size": 2.7, "mean_absolute_difference_in_changes_between_members_as_percent_of_their_mean_size": 5.0}, "r²SCAN+rVV10 against HSE06": {"on_each_member's_sign": {"agree": 2, "disagree": 0}, "on_each_pair's_order": {"agree": 1, "disagree": 0}, "mean_difference": 0.08, "mean_absolute_difference_as_percent_of_the_mean_size": 3.6, "mean_absolute_difference_in_changes_between_members_as_percent_of_their_mean_size": 5.0}, "RPBE against HSE06": {"on_each_member's_sign": {"agree": 2, "disagree": 0}, "on_each_pair's_order": {"agree": 1, "disagree": 0}, "mean_difference": 0.075, "mean_absolute_difference_as_percent_of_the_mean_size": 3.4, "mean_absolute_difference_in_changes_between_members_as_percent_of_their_mean_size": 12.4}}}, {"quantity": "the reverse barrier, in eV", "methods_and_checks": ["Plane-wave PAW DFT, with waves that fade out about a cutoff of 510 eV and end at 561, the one k-point (¼, ¼, ¼) and 0.01 eV of Gaussian smearing. A learned potential proposed each route, and r²SCAN and HSE06 each relaxed its ends and its elastic band, unless a member's note says otherwise. The other hybrids are single points on HSE06's path, and the other functionals on r²SCAN's. Each member has its own lowest route, so the partner atoms can differ, as well as what the series changes. A route has a start and an end. Each is this route's own local minimum, with the reactants or the products side by side, and their lowest form can lie well under it. Against 10 measured activation energies of H₂'s reaction with dangling bonds and of the H's loss, with zero-point terms, HSE06 was 0.35 eV off on average (16% of their size). That missed our marks, but beat predicting no change between like cases. The others' mean misses were: HISS 0.36 eV (17%), r²SCAN 0.39 eV (18%). At the Si and Ge of a channel, its barriers counted from H₂ in the gas were on average 0.33 eV too low (21%), and its energies to free an H atom 0.48 eV too high (18%). Some of the measured barriers count from H₂ dissolved in the oxide, which could move that first error by 0.1 eV (6%) either way. Those are all in Si, SiGe, SiC or SiO₂, and no other material's, passivant's or step's energy was checked."], "members": [{"member": "one of the stack's own Hf–O bonds, at Hf41–O241, 0.6 Å into the orthorhombic HfO₂ from interface 1, orthorhombic HfO₂(100) under amorphous SiO₂", "HSE06": 0.88, "HISS": 0.95, "r²SCAN": 0.83, "r²SCAN+rVV10": 0.8, "RPBE": 0.8}, {"member": "one of the stack's own Si–O bonds, at Si159–O196, 0.6 Å into the amorphous SiO₂ from interface 1, orthorhombic HfO₂(100) under amorphous SiO₂", "note": "In HSE06 and r²SCAN an atom over 5 Å away moves by over 0.4 Å between the ends, so the energies may include a change in the stack itself.", "HSE06": 0.63, "HISS": 0.64, "r²SCAN": 0.57, "r²SCAN+rVV10": 0.56, "RPBE": 0.59}], "agreement": {"margin": 0.05, "all methods": {"on_each_member's_sign": {"agree": 2, "disagree": 0}, "on_each_pair's_order": {"agree": 1, "disagree": 0}}, "HISS against HSE06": {"on_each_member's_sign": {"agree": 2, "disagree": 0}, "on_each_pair's_order": {"agree": 1, "disagree": 0}, "mean_difference": 0.04, "mean_absolute_difference_as_percent_of_the_mean_size": 5.3, "mean_absolute_difference_in_changes_between_members_as_percent_of_their_mean_size": 24.0}, "r²SCAN against HSE06": {"on_each_member's_sign": {"agree": 2, "disagree": 0}, "on_each_pair's_order": {"agree": 1, "disagree": 0}, "mean_difference": -0.055, "mean_absolute_difference_as_percent_of_the_mean_size": 7.3, "mean_absolute_difference_in_changes_between_members_as_percent_of_their_mean_size": 4.0}, "r²SCAN+rVV10 against HSE06": {"on_each_member's_sign": {"agree": 2, "disagree": 0}, "on_each_pair's_order": {"agree": 1, "disagree": 0}, "mean_difference": -0.075, "mean_absolute_difference_as_percent_of_the_mean_size": 9.9, "mean_absolute_difference_in_changes_between_members_as_percent_of_their_mean_size": 4.0}, "RPBE against HSE06": {"on_each_member's_sign": {"agree": 2, "disagree": 0}, "on_each_pair's_order": {"agree": 1, "disagree": 0}, "mean_difference": -0.06, "mean_absolute_difference_as_percent_of_the_mean_size": 7.9, "mean_absolute_difference_in_changes_between_members_as_percent_of_their_mean_size": 16.0}}}, {"quantity": "the reaction energy, in eV", "methods_and_checks": ["Plane-wave PAW DFT, with waves that fade out about a cutoff of 510 eV and end at 561, the one k-point (¼, ¼, ¼) and 0.01 eV of Gaussian smearing. A learned potential proposed each route, and r²SCAN and HSE06 each relaxed its ends and its elastic band, unless a member's note says otherwise. The other hybrids are single points on HSE06's path, and the other functionals on r²SCAN's. Each member has its own lowest route, so the partner atoms can differ, as well as what the series changes. A route has a start and an end. Each is this route's own local minimum, with the reactants or the products side by side, and their lowest form can lie well under it. Against 10 measured activation energies of H₂'s reaction with dangling bonds and of the H's loss, with zero-point terms, HSE06 was 0.35 eV off on average (16% of their size). That missed our marks, but beat predicting no change between like cases. The others' mean misses were: HISS 0.36 eV (17%), r²SCAN 0.39 eV (18%). At the Si and Ge of a channel, its barriers counted from H₂ in the gas were on average 0.33 eV too low (21%), and its energies to free an H atom 0.48 eV too high (18%). Some of the measured barriers count from H₂ dissolved in the oxide, which could move that first error by 0.1 eV (6%) either way. Those are all in Si, SiGe, SiC or SiO₂, and no other material's, passivant's or step's energy was checked."], "members": [{"member": "one of the stack's own Hf–O bonds, at Hf41–O241, 0.6 Å into the orthorhombic HfO₂ from interface 1, orthorhombic HfO₂(100) under amorphous SiO₂", "HSE06": 0.71, "HISS": 0.68, "r²SCAN": 0.85, "r²SCAN+rVV10": 0.89, "RPBE": 0.94}, {"member": "one of the stack's own Si–O bonds, at Si159–O196, 0.6 Å into the amorphous SiO₂ from interface 1, orthorhombic HfO₂(100) under amorphous SiO₂", "note": "In HSE06 and r²SCAN an atom over 5 Å away moves by over 0.4 Å between the ends, so the energies may include a change in the stack itself.", "HSE06": 2.17, "HISS": 2.24, "r²SCAN": 2.25, "r²SCAN+rVV10": 2.29, "RPBE": 2.21}], "agreement": {"margin": 0.05, "all methods": {"on_each_member's_sign": {"agree": 2, "disagree": 0}, "on_each_pair's_order": {"agree": 1, "disagree": 0}}, "HISS against HSE06": {"on_each_member's_sign": {"agree": 2, "disagree": 0}, "on_each_pair's_order": {"agree": 1, "disagree": 0}, "mean_difference": 0.02, "mean_absolute_difference_as_percent_of_the_mean_size": 3.5, "mean_absolute_difference_in_changes_between_members_as_percent_of_their_mean_size": 6.8}, "r²SCAN against HSE06": {"on_each_member's_sign": {"agree": 2, "disagree": 0}, "on_each_pair's_order": {"agree": 1, "disagree": 0}, "mean_difference": 0.11, "mean_absolute_difference_as_percent_of_the_mean_size": 7.6, "mean_absolute_difference_in_changes_between_members_as_percent_of_their_mean_size": 4.1}, "r²SCAN+rVV10 against HSE06": {"on_each_member's_sign": {"agree": 2, "disagree": 0}, "on_each_pair's_order": {"agree": 1, "disagree": 0}, "mean_difference": 0.15, "mean_absolute_difference_as_percent_of_the_mean_size": 10.4, "mean_absolute_difference_in_changes_between_members_as_percent_of_their_mean_size": 4.1}, "RPBE against HSE06": {"on_each_member's_sign": {"agree": 2, "disagree": 0}, "on_each_pair's_order": {"agree": 1, "disagree": 0}, "mean_difference": 0.135, "mean_absolute_difference_as_percent_of_the_mean_size": 9.4, "mean_absolute_difference_in_changes_between_members_as_percent_of_their_mean_size": 13.0}}}, {"quantity": "the top's height over the separated reactants, with the site neutral, any molecule in the gas and any carrier at the band edge of orthorhombic HfO₂, in eV", "methods_and_checks": ["Plane-wave PAW DFT, with waves that fade out about a cutoff of 510 eV and end at 561, the one k-point (¼, ¼, ¼) and 0.01 eV of Gaussian smearing. A learned potential proposed each route, and r²SCAN and HSE06 each relaxed its ends and its elastic band, unless a member's note says otherwise. The other hybrids are single points on HSE06's path, and the other functionals on r²SCAN's. Each member has its own lowest route, so the partner atoms can differ, as well as what the series changes. A route has a start and an end. Each is this route's own local minimum, with the reactants or the products side by side, and their lowest form can lie well under it. Against 10 measured activation energies of H₂'s reaction with dangling bonds and of the H's loss, with zero-point terms, HSE06 was 0.35 eV off on average (16% of their size). That missed our marks, but beat predicting no change between like cases. The others' mean misses were: HISS 0.36 eV (17%), r²SCAN 0.39 eV (18%). At the Si and Ge of a channel, its barriers counted from H₂ in the gas were on average 0.33 eV too low (21%), and its energies to free an H atom 0.48 eV too high (18%). Some of the measured barriers count from H₂ dissolved in the oxide, which could move that first error by 0.1 eV (6%) either way. Those are all in Si, SiGe, SiC or SiO₂, and no other material's, passivant's or step's energy was checked."], "members": [{"member": "one of the stack's own Hf–O bonds, at Hf41–O241, 0.6 Å into the orthorhombic HfO₂ from interface 1, orthorhombic HfO₂(100) under amorphous SiO₂", "HSE06": 1.78, "HISS": 1.78, "r²SCAN": 1.78, "r²SCAN+rVV10": 1.68, "RPBE": 2.18}, {"member": "one of the stack's own Si–O bonds, at Si159–O196, 0.6 Å into the amorphous SiO₂ from interface 1, orthorhombic HfO₂(100) under amorphous SiO₂", "note": "In HSE06 and r²SCAN an atom over 5 Å away moves by over 0.4 Å between the ends, so the energies may include a change in the stack itself.", "HSE06": 2.78, "HISS": 2.85, "r²SCAN": 2.76, "r²SCAN+rVV10": 2.69, "RPBE": 2.9}], "agreement": {"margin": 0.05, "all methods": {"on_each_member's_sign": {"agree": 2, "disagree": 0}, "on_each_pair's_order": {"agree": 1, "disagree": 0}}, "HISS against HSE06": {"on_each_member's_sign": {"agree": 2, "disagree": 0}, "on_each_pair's_order": {"agree": 1, "disagree": 0}, "mean_difference": 0.035, "mean_absolute_difference_as_percent_of_the_mean_size": 1.5, "mean_absolute_difference_in_changes_between_members_as_percent_of_their_mean_size": 7.0}, "r²SCAN against HSE06": {"on_each_member's_sign": {"agree": 2, "disagree": 0}, "on_each_pair's_order": {"agree": 1, "disagree": 0}, "mean_difference": -0.01, "mean_absolute_difference_as_percent_of_the_mean_size": 0.4, "mean_absolute_difference_in_changes_between_members_as_percent_of_their_mean_size": 2.0}, "r²SCAN+rVV10 against HSE06": {"on_each_member's_sign": {"agree": 2, "disagree": 0}, "on_each_pair's_order": {"agree": 1, "disagree": 0}, "mean_difference": -0.095, "mean_absolute_difference_as_percent_of_the_mean_size": 4.2, "mean_absolute_difference_in_changes_between_members_as_percent_of_their_mean_size": 1.0}, "RPBE against HSE06": {"on_each_member's_sign": {"agree": 2, "disagree": 0}, "on_each_pair's_order": {"agree": 1, "disagree": 0}, "mean_difference": 0.26, "mean_absolute_difference_as_percent_of_the_mean_size": 11.4, "mean_absolute_difference_in_changes_between_members_as_percent_of_their_mean_size": 28.0}}}]}